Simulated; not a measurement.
{"material": "CaNiIn4", "structure_type": "space group Cmcm", "space_group": "Cmcm (63)", "method": "Plane-wave PAW DFT, on a perfect, fully ordered crystal. r²SCAN, PBEsol and RPBE each relaxed it at 0 K within its space group, and searched its primitive cell for a lower electronic or magnetic state. Each keeps its own lattice. The main method is r²SCAN, whose lattice and moments any further method takes, with no such search. Spin–orbit coupling is left out unless it's named. The linearised Boltzmann equation was solved with harmonic phonons and their couplings from density-functional perturbation theory. It leaves out thermal expansion, anharmonicity, defects, and scattering by other electrons or by spins. A mean resistivity is that of the mean conductivity. A mean free path is the Fermi surface's ρλ over the resistivity, unless it's weighted by the current.", "lab_check": "This method missed its lab check. At room temperature the main method differed from the measured phonon-limited resistivities of 10 compounds by a factor of 1.6 on average (7 too low). Studies of one compound can differ by 70%. It differed from 16 less certain values, most of which include defects' resistance, by a factor of 1.9 on average (15 too low).", "conventional_cell_by_method": {"r²SCAN": {"a_A": 4.4065, "b_A": 16.6462, "c_A": 7.3247}, "PBEsol": {"a_A": 4.3713, "b_A": 16.528, "c_A": 7.2557}, "RPBE": {"a_A": 4.5092, "b_A": 17.0553, "c_A": 7.5333}}, "primitive_cell_in_r²SCAN": {"vectors_A": [[2.2032, -8.3231, 0.0], [2.2032, 8.3231, 0.0], [0.0, 0.0, 7.3247]], "fractional_sites": [["Ca", 0.6248, 0.3752, 0.25], ["Ca", 0.3752, 0.6248, 0.75], ["Ni", 0.2737, 0.7263, 0.25], ["Ni", 0.7263, 0.2737, 0.75], ["In", 0.0, 0.0, 0.0], ["In", 0.0, 0.0, 0.5], ["In", 0.4275, 0.5725, 0.25], ["In", 0.5725, 0.4275, 0.75], ["In", 0.8119, 0.1881, 0.0486], ["In", 0.1881, 0.8119, 0.5486], ["In", 0.8119, 0.1881, 0.4514], ["In", 0.1881, 0.8119, 0.9514]]}, "by_method": {"r²SCAN": {"resistivity_uohm_cm": {"295 K": {"along a": 9.53, "along b": 20.9, "along c": 15.3, "mean": 13.7}, "373 K": {"along a": 12.2, "along b": 26.7, "along c": 19.5, "mean": 17.6}, "673 K": {"along a": 22.4, "along b": 48.9, "along c": 35.7, "mean": 32.3}}, "at_295_K": {"mean_free_path_nm": {"along a": 12.9, "along b": 10.4, "along c": 11.0}, "current_weighted_mean_free_path_nm": {"along a": 13.6, "along b": 11.2, "along c": 12.1}}, "on_the_0_K_Fermi_surface": {"electron_phonon_coupling": 0.309, "transport_coupling": {"along a": 0.296, "along b": 0.319, "along c": 0.325}, "log_mean_phonon_meV": 10.6, "squared_plasma_energy_eV2": {"along a": 36.0, "along b": 17.8, "along c": 24.5}}}, "PBEsol": {"resistivity_uohm_cm": {"295 K": {"along a": 9.25, "along b": 19.5, "along c": 14.2, "mean": 13.1}, "373 K": {"along a": 11.8, "along b": 24.9, "along c": 18.2, "mean": 16.7}, "673 K": {"along a": 21.8, "along b": 45.8, "along c": 33.3, "mean": 30.7}}, "at_295_K": {"mean_free_path_nm": {"along a": 13.0, "along b": 10.7, "along c": 11.4}, "current_weighted_mean_free_path_nm": {"along a": 13.8, "along b": 11.5, "along c": 12.4}}, "on_the_0_K_Fermi_surface": {"electron_phonon_coupling": 0.294, "transport_coupling": {"along a": 0.28, "along b": 0.301, "along c": 0.3}, "log_mean_phonon_meV": 10.7, "squared_plasma_energy_eV2": {"along a": 35.0, "along b": 17.9, "along c": 24.3}}}, "RPBE": {"resistivity_uohm_cm": {"295 K": {"along a": 12.7, "along b": 22.5, "along c": 18.2, "mean": 16.8}, "373 K": {"along a": 16.2, "along b": 28.6, "along c": 23.1, "mean": 21.4}, "673 K": {"along a": 30.0, "along b": 52.5, "along c": 42.2, "mean": 39.4}}, "at_295_K": {"mean_free_path_nm": {"along a": 10.6, "along b": 8.96, "along c": 9.28}, "current_weighted_mean_free_path_nm": {"along a": 11.2, "along b": 9.6, "along c": 10.2}}, "on_the_0_K_Fermi_surface": {"electron_phonon_coupling": 0.341, "transport_coupling": {"along a": 0.325, "along b": 0.341, "along c": 0.341}, "log_mean_phonon_meV": 9.43, "squared_plasma_energy_eV2": {"along a": 30.0, "along b": 17.8, "along c": 21.8}}}, "r²SCAN with spin–orbit coupling": {"resistivity_uohm_cm": {"295 K": {"along a": 9.85, "along b": 21.8, "along c": 16.0, "mean": 14.3}, "373 K": {"along a": 12.6, "along b": 27.9, "along c": 20.5, "mean": 18.3}, "673 K": {"along a": 23.2, "along b": 51.1, "along c": 37.5, "mean": 33.6}}, "at_295_K": {"mean_free_path_nm": {"along a": 12.6, "along b": 10.1, "along c": 10.7}, "current_weighted_mean_free_path_nm": {"along a": 13.3, "along b": 10.8, "along c": 11.8}}, "on_the_0_K_Fermi_surface": {"electron_phonon_coupling": 0.312, "transport_coupling": {"along a": 0.299, "along b": 0.322, "along c": 0.329}, "log_mean_phonon_meV": 10.5, "squared_plasma_energy_eV2": {"along a": 35.2, "along b": 17.2, "along c": 23.6}}}}, "mean_resistivity_at_295_K": {"range_across_methods_as_percent_of_their_mean": 26.0, "over_copper's_in_the_same_functional": {"r²SCAN": 8.29, "PBEsol": 8.05, "RPBE": 9.01, "r²SCAN with spin–orbit coupling": 8.63}}, "convergence_in_r²SCAN_at_295_K": {"meshes": {"electrons": [15, 15, 8], "phonons": [3, 3, 2], "scattering": [16, 16, 8]}, "compared_with": "only a scattering mesh of half the divisions", "largest_change_of_the_resistivity_along_an_axis_percent": 0.8}, "run_times": ["r²SCAN relaxation of the crystal, with a search for lower electronic states, in the DFT code (12 atoms): 575 s on 32 vCPUs (Intel Xeon).", "PBEsol relaxation of the crystal, with a search for lower electronic states, in the DFT code (12 atoms): 287 s on 32 vCPUs (AMD EPYC).", "RPBE relaxation of the crystal, with a search for lower electronic states, in the DFT code (12 atoms): 513 s on 32 vCPUs (AMD EPYC 9755).", "r²SCAN phonons and phonon-limited resistivity, in the DFT code, 2 runs (12 atoms): 16,107 to 21,602 s each on 32 vCPUs (Intel Xeon).", "PBEsol phonons and phonon-limited resistivity, in the DFT code, 2 runs (12 atoms): 174 to 197 s each on one H100.", "RPBE phonons and phonon-limited resistivity, in the DFT code, 2 runs (12 atoms): 6,714 to 15,912 s each on 32 vCPUs (AMD EPYC, Intel Xeon).", "phonons and phonon-limited resistivity in the DFT code, with no result as it passed its time limit, 2 runs: 43,204 s each on 32 vCPUs (AMD EPYC, Intel Xeon).", "r²SCAN with spin–orbit coupling phonons and phonon-limited resistivity, in the DFT code, 2 runs (12 atoms): 3,400 to 3,584 s each on one H100."]}